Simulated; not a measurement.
{"formula": "RhBi2", "space_group": "Pnnm", "property": "orbital make-up of the electronic states", "method": {"name": "r²SCAN+rVV10, with Löwdin's projections of the states", "program": "our DFT code", "known_error": "In our tests on 61 crystals, our DFT code and VASP agreed within 0.05 eV on a centre and 1 point on a share nine times in ten, but another choice of orbitals often changes a share by 10 to 60% of itself, and typically moves a centre by 0.1 eV, or by 0.3 for an early metal's d and 0.7 for a metal's p."}, "notes": ["Our DFT code projects the states on free atoms' orbitals, made orthogonal by Löwdin's method, and our own script averages over energy, so counts and shares are approximate.", "A shell's centre is the mean energy of the middle 80% of its filled states, over all its element's atoms, and its marks are the means around their 10% and 90% points. Its count includes its share of the bonds, so a formally empty shell has one too.", "Energies are from the Fermi level, and states are counted down to −12 eV, or −17 for Bi 6s and Bi 6p. A shell may have gaps between its marks, so its centre is a mean and needn't be a level. Weight in a distant band can pull a mark far out, and the centre too.", "Densities of states are of both spins, and are converged to about 5%, except beside narrow peaks and in dips. Those at the Fermi level are averaged over about 0.1 eV, so beside a steep edge they take in its tail.", "The rest of the states lies in shells that aren't named, such as most elements' outer s, or in no orbital, as between the atoms. Most metals' empty p shells aren't projected on, so their neighbours' counts and shares take in part of that weight.", "These states are calculated without spin–orbit coupling, which would split Bi 6p.", "The remaining notes are on the crystal's structure and ground state.", "A measured crystal that otherwise matches it is reported with a distortion to a lower symmetry, which the calculated one lacks."], "structure": {"cell": {"a": 5.933, "b": 6.847, "c": 3.615}, "sites": [["Rh", "2a", 0, 0, 0], ["Bi", "4g", 0.1984, 0.3575, 0]], "relaxed_in": "r²SCAN+rVV10", "starting_structure": "a calculated one from the Open Quantum Materials Database"}, "values": {"filled_shells": {"Rh 4d": {"electrons_per_atom": 8.5, "centre_eV": -2.49, "lower_mark_eV": -4.2, "upper_mark_eV": -1.1}, "Bi 6s": {"electrons_per_atom": 1.8, "centre_eV": -11.02, "lower_mark_eV": -12.4, "upper_mark_eV": -7.2}, "Bi 6p": {"electrons_per_atom": 3.1, "centre_eV": -2.96, "lower_mark_eV": -5.9, "upper_mark_eV": -0.7}}, "states_at_the_fermi_level_per_eV_per_atom": 0.3, "mean_states_per_eV_per_atom_in_ranges_from_the_fermi_level": {"−1.5 to 0 eV": 0.7, "−0.3 to 0 eV": 0.35, "0 to 0.3 eV": 0.27, "0 to 1.5 eV": 0.4}, "shares_at_the_fermi_level_percent": {"Bi 6p": 57, "Rh 4d": 34, "Bi 6s": 5, "the rest": 4}, "states_at_the_fermi_level_per_eV_per_atom_of_its_element": {"Rh 4d": 0.3, "Bi 6s": 0.024, "Bi 6p": 0.26}}, "ground_state": {"method": "r²SCAN+rVV10", "program": "our DFT code", "energy_above_hull_meV_per_atom": 12, "magnetic_order": "none"}, "notes_on_the_results": {"notes": ["Within 1.5 eV of the Fermi level the density of states, per eV and atom and averaged over about 0.1 eV, is highest (0.97) at −1.05 eV. Within 1.5 eV of the Fermi level it is lowest (0.26) at +0.25 eV.", "The remaining notes are on the crystal's structure and ground state.", "The crystal lies 12 meV per atom above another structure of this formula, a measured one (COD 1540264) in space group P2_1/c."]}, "run_times": {"this_property": ["Our DFT code, r²SCAN+rVV10 single point with density of states (6 atoms, 300 k-points, 1,980-point k-mesh for the density of states): 11 s on 16 vCPUs (AMD EPYC)."]}}